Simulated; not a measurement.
{"formula": "Ag3Cu3P2S8", "space_group": "P1", "property": "point defect", "of": {"defect": "Cu vacancy", "site": ["Cu", "1a", 0.4877, 0.8577, 0.7512]}, "method": {"name": "r²SCAN supercell at one k-point, searched from several starting structures in PBEsol, corrected for its size, and set against HSE06's band edges", "program": "VASP 6.6.1, with our DFT code for the band edges and the permittivity, and pydefect 0.10.1 for the correction", "known_error": "This sort of defect wasn't checked systematically, but donors' levels deeper than 0.1 eV were 0.4 eV from measured ones on average, and anion vacancies' 0.6 eV; formation energies were 0.5 eV off for Schottky and Frenkel pairs, nearly all in halides, and a like calculation of neutral oxygen vacancies was 0.8 eV off."}, "notes": ["The remaining notes are on the crystal's structure and ground state.", "r²SCAN puts Cu's and Ag's filled d levels too high, so such a compound's gap is typically 0.6 to 1.1 eV too narrow, and can close."], "values": {"host_band_gap_eV": 2.33, "stable_charges": [0, -1], "transition_levels": [{"charges": "0/-1", "above_valence_band_eV": 0.13, "below_conduction_band_eV": 2.2, "kind": "shallow acceptor"}], "formation_energy_with_fermi_level_at_valence_band_top_eV": {"0": 0.4, "-1": 0.53}, "formation_energy_with_fermi_level_in_mid_gap_eV": -0.63, "growth_for_these_energies": {"favours_the_defect": "most", "chemical_potentials_from_elements_at_0_K_eV": {"Cu": -0.72}, "in_equilibrium_with": ["the phases into which the crystal would decompose, in its place", "solid Ag₃PS₄ from the Materials Project", "solid AgCu₂PS₄ from the Materials Project", "solid Cu₂PS₄ from Alexandria"]}, "opposite_growth": {"chemical_potentials_from_elements_at_0_K_eV": {"Cu": -0.29}, "in_equilibrium_with": ["the phases into which the crystal would decompose, in its place", "elemental Ag", "solid Ag₃PS₄ from the Materials Project", "solid AgCu₂PS₄ from the Materials Project"], "adds_to_formation_energy_eV": 0.43}}, "structure": {"cell": {"a": 6.261, "b": 6.365, "c": 7.705, "alpha": 89.59, "beta": 89.63, "gamma": 89.48}, "sites": [["Ag", "1a", 0, 0, 0], ["Ag", "1a", 0.0079, 0.474, 0.7398], ["Ag", "1a", 0.4834, 0.2983, 0.4914], ["Cu", "1a", 0.0023, 0.4863, 0.2464], ["Cu", "1a", 0.4877, 0.8577, 0.7512], ["Cu", "1a", 0.494, 0.8416, 0.2468], ["P", "1a", 0.4944, 0.3482, 0.0019], ["P", "1a", 0.9805, 0.974, 0.4919], ["S", "1a", 0.313, 0.9351, 0.4967], ["S", "1a", 0.3624, 0.5026, 0.2161], ["S", "1a", 0.4001, 0.0326, 1.0012], ["S", "1a", 0.4005, 0.5022, 0.7772], ["S", "1a", 0.821, 0.363, 0.0141], ["S", "1a", 0.8521, 0.8471, 0.7159], ["S", "1a", 0.859, 0.8161, 0.278], ["S", "1a", 0.8894, 0.2846, 0.4752]], "relaxed_in": "r²SCAN", "starting_structure": "a calculated one from the Materials Project"}, "ground_state": {"method": "r²SCAN", "program": "our DFT code", "energy_above_hull_meV_per_atom": 6, "magnetic_order": "none"}, "notes_on_the_results": {"notes": ["Charges from +1 to −1 were calculated, in a supercell of 64 atoms whose images lie 11.8 Å apart. There, at one mean-value k-point, away from Γ, VASP relaxed eight defect structures with PBEsol, and then, with r²SCAN, the best at each charge that the defect held. A relaxation stops, often at its first step in the second functional, once it is predicted to gain under 4 meV more in the first or 8 meV in the second, and that gain is counted. One that runs out of steps may have up to 50 meV left. The size correction (after Kumagai and Oba) uses a static permittivity of 9.3 to 9.9 by axis. Of three sites it is on the one that is lowest at a charge of −1, by 0.01 and 0.02 eV in PBEsol. Its other charges were started only there, and on another site its levels may differ.", "Aligned by the mean electrostatic potential, HSE06's valence-band top lies 0.65 eV below r²SCAN's, and its conduction-band bottom 0.22 eV above r²SCAN's, whose gap is 1.47 eV with the supercell's settings. Unless it is said below, a deep level stays put while those edges move, so its depth changes by that edge's shift.", "The level (0/−1) is shallow: no deeper state of its hole was found by a search that began in PBEsol, and a hydrogen-like model with a calculated band mass of 0.84 free-electron masses binds it by roughly 0.13 eV.", "At a charge of −1, its 4 nearest S (at first 2.29 to 2.34 Å away) move about 0.05 Å inwards.", "These energies put the crystal 6 meV per atom above its competing phases of other formulas, which is within the functional's error, so it is taken as level with them, which narrows the chemical potentials' range or fixes them.", "With the Fermi level less than 1.80 eV below the conduction-band bottom its energy is below zero, so it would form until it had pushed the Fermi level back."]}, "run_times": {"this_property": ["Our DFT code, r²SCAN single point (16 atoms, 36 k-points): 21 s on 4 vCPUs (AMD EPYC).", "Our DFT code, HSE06 single point with band energies (16 atoms, 54 k-points, bands at 4 k-points): 3.0 min on 32 vCPUs (AMD EPYC).", "Our DFT code, r²SCAN single point with band energies (16 atoms, 64 k-points, bands at 4 k-points): 13 s on 16 vCPUs (AMD EPYC).", "Our DFT code, r²SCAN DFPT Γ-point phonons, permittivity and Born charges with their ground state (16 atoms, 54 k-points, further k-points of its own for the field's response): 3.4 min on 16 vCPUs (AMD EPYC).", "pydefect, finite-size charge corrections, 7 runs: 2 s each on 4 vCPUs (Intel Xeon), summing to 14 s.", "Its runs, timed or not, include those on the perfect crystal, and any on an element, but not those behind its hull of competing phases."]}}